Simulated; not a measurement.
{"material": "amorphous SnO₂ on Ge", "family": "amorphous insulators on silicon, germanium and other cubic channels", "design": {"channel": "Ge", "host": "Sn", "guest": null, "share": 0.2, "nitrogen": 0}, "what": "one periodic stack of amorphous SnO₂ and Ge(001), with two interfaces", "formula": "Sn45Ge88O106", "method": "A stack is periodic, with two abrupt interfaces on Ge(001), and has no native oxide, interlayer, hydrogen or fixed charge. The insulator has just enough extra anions to take the electrons of the faces' cut bonds. The insulator was melted and quenched between the faces by the learned potential PET-MAD, with every mass set to 25 u, under restraints that keep the channel whole, its back bonds free of anions, the anions apart and the film unpolarised. Then r²SCAN relaxed it for up to about eight steps at one k-point, with the channel's inner planes held, and lined up the two sides by the potentials at their atoms. The insulator's edges are medians over 6 cells of the glass alone, which PET-MAD quenched and r²SCAN relaxed. They are from PBE0 with 1/ε∞ of exact exchange, in one snapshot of PET-MAD's zero-point and 300 K vibrations. The channel's edges are HSE06's at r²SCAN's lattice, with the valence edge raised as spin–orbit coupling raises r²SCAN's. The code is our DFT code, but for the channel's lattice and spin–orbit shift and the glass's ε∞, which are VASP's.", "check_against_measurements": {"summary": "This method failed its check, against internal photoemission from one group on 12 channels and photoemission from seven groups on silicon. Between channels, a change in the insulator's conduction edge over the channel's valence edge was 0.68 eV off (root mean square), where 0.5 was allowed and predicting no change gives 0.70. A change of insulator was 0.69 eV off for electrons, against 0.64, and 0.87 for holes, against 0.92. Without silica, both were about twice as far off as predicting no change. Against internal photoemission, the conduction edges of insulators other than silica lay 0.5 eV too low on silicon, on average, and 0.5 eV too high on germanium. Barriers for holes were 0.7 eV too high on average, and Al₂O₃'s and HfO₂'s on silicon 0.9 to 2.3 eV too high. Nine of the alloy channels weren't compared, SiGe among them. The channel's gap, which the barrier for electrons subtracts, is unchecked, as are the density, the permittivity and the bonds.", "properties": {}}, "caveats": ["The potential feels no long-range field, and it sets where the ions near the interface end up, and so the interface's dipole. Melting eight pairs again in r²SCAN moved their mean barriers by up to 0.7 eV, and the standard errors leave that out.", "A stack has a gap if r²SCAN gives it over 0.3 eV at its one k-point. The others are averaged in, and the mean is unsound if they are the majority.", "By our own rule, a cell is partly crystallised if its cations' strongest Bragg peak is over half a perfect crystal's. Glassy ones have 0.15 to 0.4 of it, and some lie between.", "The hybrid's gaps of these glasses can miss those of real films by about 2 eV either way. Silica's is 9.9 eV against a measured 8.9 (Afanas'ev and Stesmans, 2000)."], "this_stack": {"electron_barrier_ev": null, "hole_barrier_ev": null, "r2scan_gap_at_one_k_point_ev": 0.042}, "mean_of_all_stacks": {"electron_barrier_ev": null, "hole_barrier_ev": null, "percent_with_a_gap": 40.0}, "partly_crystallised": false, "strongest_bragg_peak_of_the_cations": 0.217, "mean_atom_of_the_channel_faces": {"bonds_to_insulator_anions": 2.125, "bonds_to_insulator_cations": 0.0, "bonds_along_the_face": 0.0, "share_with_under_four_bonds": 0.0}, "largest_force_left_ev_angstrom": 0.177, "quench_ps": 13.8, "structure_from_learned_potential": {"lattice_angstrom": [[11.361, 0.0, 0.0], [0.0, 11.361, 0.0], [0.0, 0.0, 32.85]], "sites_fractional": [["Ge", 0.0254, 0.0271, 0.4344], ["Ge", 0.2485, 0.2251, 0.434], ["Ge", 0.9881, 0.4715, 0.4407], ["Ge", 0.2697, 0.7545, 0.4397], ["Ge", 0.478, 0.9778, 0.4369], ["Ge", 0.7738, 0.27, 0.4288], ["Ge", 0.5204, 0.5296, 0.4293], ["Ge", 0.7392, 0.7201, 0.4295], ["Ge", 0.1319, 0.3724, 0.3935], ["Ge", 0.3776, 0.1148, 0.3886], ["Ge", 0.1283, 0.8705, 0.3945], ["Ge", 0.3768, 0.6341, 0.3879], ["Ge", 0.6288, 0.3804, 0.3886], ["Ge", 0.8873, 0.1304, 0.3879], ["Ge", 0.6283, 0.8764, 0.3924], ["Ge", 0.883, 0.6091, 0.39], ["Ge", 0.0079, 0.2564, 0.3459], ["Ge", 0.2473, 0.9942, 0.3469], ["Ge", 0.0013, 0.7494, 0.3491], ["Ge", 0.2509, 0.5009, 0.3483], ["Ge", 0.5007, 0.2497, 0.3479], ["Ge", 0.7532, 0.0024, 0.3483], ["Ge", 0.5041, 0.757, 0.3461], ["Ge", 0.7519, 0.5003, 0.3448], ["Ge", 0.125, 0.125, 0.3026], ["Ge", 0.375, 0.375, 0.3026], ["Ge", 0.125, 0.625, 0.3026], ["Ge", 0.375, 0.875, 0.3026], ["Ge", 0.625, 0.125, 0.3026], ["Ge", 0.875, 0.375, 0.3026], ["Ge", 0.625, 0.625, 0.3026], ["Ge", 0.875, 0.875, 0.3026], ["Ge", 0.0, 0.0, 0.2594], ["Ge", 0.25, 0.25, 0.2594], ["Ge", 0.0, 0.5, 0.2594], ["Ge", 0.25, 0.75, 0.2594], ["Ge", 0.5, 0.0, 0.2594], ["Ge", 0.75, 0.25, 0.2594], ["Ge", 0.5, 0.5, 0.2594], ["Ge", 0.75, 0.75, 0.2594], ["Ge", 0.125, 0.375, 0.2161], ["Ge", 0.375, 0.125, 0.2161], ["Ge", 0.125, 0.875, 0.2161], ["Ge", 0.375, 0.625, 0.2161], ["Ge", 0.625, 0.375, 0.2161], ["Ge", 0.875, 0.125, 0.2161], ["Ge", 0.625, 0.875, 0.2161], ["Ge", 0.875, 0.625, 0.2161], ["Ge", 0.0, 0.25, 0.1729], ["Ge", 0.25, 0.0, 0.1729], ["Ge", 0.0, 0.75, 0.1729], ["Ge", 0.25, 0.5, 0.1729], ["Ge", 0.5, 0.25, 0.1729], ["Ge", 0.75, 0.0, 0.1729], ["Ge", 0.5, 0.75, 0.1729], ["Ge", 0.75, 0.5, 0.1729], ["Ge", 0.125, 0.125, 0.1297], ["Ge", 0.375, 0.375, 0.1297], ["Ge", 0.125, 0.625, 0.1297], ["Ge", 0.375, 0.875, 0.1297], ["Ge", 0.625, 0.125, 0.1297], ["Ge", 0.875, 0.375, 0.1297], ["Ge", 0.625, 0.625, 0.1297], ["Ge", 0.875, 0.875, 0.1297], ["Ge", 0.0026, 0.9974, 0.0841], ["Ge", 0.2482, 0.2484, 0.0846], ["Ge", 0.9999, 0.5047, 0.0844], ["Ge", 0.2551, 0.7373, 0.0813], ["Ge", 0.4982, 0.0082, 0.0848], ["Ge", 0.7525, 0.2465, 0.087], ["Ge", 0.5067, 0.5013, 0.0878], ["Ge", 0.7478, 0.7517, 0.0854], ["Ge", 0.1144, 0.3656, 0.0419], ["Ge", 0.3757, 0.1337, 0.0381], ["Ge", 0.1275, 0.8696, 0.0394], ["Ge", 0.4062, 0.6119, 0.0343], ["Ge", 0.6348, 0.3806, 0.0464], ["Ge", 0.8647, 0.1171, 0.0424], ["Ge", 0.6333, 0.8905, 0.0437], ["Ge", 0.8777, 0.636, 0.0408], ["Ge", 0.9734, 0.2529, 0.9983], ["Ge", 0.2784, 0.9722, 0.9974], ["Ge", 0.9628, 0.7921, 0.9943], ["Ge", 0.2291, 0.4495, 0.9865], ["Ge", 0.4802, 0.3062, 0.0022], ["Ge", 0.7439, 0.0116, 0.9897], ["Ge", 0.5083, 0.7866, 0.9954], ["Ge", 0.7778, 0.4809, 0.0019], ["O", 0.0157, 0.4758, 0.9187], ["O", 0.2937, 0.1719, 0.5768], ["Sn", 0.6766, 0.3699, 0.5716], ["Sn", 0.4609, 0.1645, 0.5992], ["Sn", 0.9002, 0.5092, 0.7875], ["O", 0.4979, 0.2562, 0.542], ["O", 0.8374, 0.7601, 0.468], ["Sn", 0.3493, 0.752, 0.6039], ["O", 0.6064, 0.3792, 0.6818], ["Sn", 0.0192, 0.7826, 0.6022], ["Sn", 0.2065, 0.9768, 0.8962], ["O", 0.1307, 0.2319, 0.7765], ["O", 0.619, 0.5351, 0.6139], ["O", 0.9484, 0.9889, 0.4775], ["Sn", 0.6772, 0.1944, 0.7558], ["O", 0.7887, 0.667, 0.8861], ["O", 0.9106, 0.3279, 0.7881], ["O", 0.525, 0.9326, 0.7003], ["O", 0.2863, 0.8168, 0.6657], ["Sn", 0.7544, 0.7062, 0.7414], ["O", 0.0749, 0.1185, 0.583], ["Sn", 0.9616, 0.2105, 0.7438], ["Sn", 0.1706, 0.5767, 0.5279], ["O", 0.3551, 0.749, 0.7457], ["O", 0.9785, 0.2282, 0.872], ["O", 0.3838, 0.4533, 0.0038], ["Sn", 0.6535, 0.7877, 0.8972], ["O", 0.8079, 0.8426, 0.703], ["O", 0.0416, 0.3632, 0.7196], ["O", 0.7399, 0.2518, 0.5345], ["O", 0.6719, 0.8901, 0.6278], ["O", 0.8023, 0.1244, 0.9478], ["O", 0.5162, 0.698, 0.8741], ["O", 0.871, 0.9139, 0.9831], ["O", 0.5965, 0.7593, 0.9535], ["O", 0.2503, 0.3903, 0.6216], ["O", 0.4347, 0.6585, 0.6481], ["O", 0.8698, 0.457, 0.8476], ["O", 0.8747, 0.3684, 0.9838], ["O", 0.928, 0.6368, 0.7386], ["O", 0.628, 0.6267, 0.4515], ["Sn", 0.5128, 0.833, 0.7512], ["O", 0.1987, 0.0409, 0.6559], ["Sn", 0.4451, 0.3224, 0.7015], ["O", 0.1969, 0.8465, 0.5855], ["O", 0.6801, 0.2929, 0.8078], ["O", 0.6201, 0.9171, 0.8544], ["Sn", 0.834, 0.4975, 0.9055], ["O", 0.6105, 0.0607, 0.7923], ["O", 0.65, 0.1258, 0.6977], ["Sn", 0.9176, 0.0844, 0.9049], ["O", 0.3437, 0.2568, 0.4736], ["O", 0.7985, 0.1025, 0.8576], ["Sn", 0.732, 0.2644, 0.6608], ["O", 0.0512, 0.5285, 0.4838], ["O", 0.0692, 0.739, 0.6633], ["O", 0.4203, 0.4937, 0.4677], ["O", 0.8735, 0.3688, 0.4538], ["Sn", 0.2013, 0.5476, 0.8326], ["O", 0.0424, 0.6337, 0.5661], ["O", 0.6762, 0.8388, 0.7749], ["O", 0.2369, 0.3595, 0.944], ["O", 0.73, 0.9851, 0.5263], ["O", 0.6056, 0.2559, 0.6139], ["Sn", 0.9239, 0.7955, 0.8788], ["O", 0.3828, 0.8665, 0.9794], ["O", 0.0258, 0.3965, 0.5603], ["O", 0.271, 0.5842, 0.8869], ["Sn", 0.2098, 0.1801, 0.8269], ["O", 0.27, 0.3179, 0.7093], ["O", 0.2256, 0.6991, 0.4862], ["Sn", 0.1164, 0.9056, 0.6926], ["O", 0.8154, 0.1078, 0.6444], ["O", 0.0763, 0.5183, 0.7907], ["Sn", 0.4864, 0.0298, 0.8388], ["Sn", 0.8594, 0.8748, 0.5116], ["O", 0.5469, 0.1663, 0.8742], ["Sn", 0.6312, 0.9015, 0.571], ["Sn", 0.5877, 0.5638, 0.673], ["Sn", 0.1419, 0.3996, 0.6683], ["O", 0.2456, 0.409, 0.534], ["O", 0.1023, 0.8326, 0.7473], ["O", 0.7233, 0.7663, 0.5459], ["Sn", 0.1818, 0.4023, 0.7558], ["O", 0.5351, 0.3, 0.9528], ["O", 0.3834, 0.1695, 0.8185], ["Sn", 0.9308, 0.6343, 0.6776], ["O", 0.024, 0.2048, 0.949], ["Sn", 0.8258, 0.28, 0.842], ["Sn", 0.4076, 0.3799, 0.5128], ["Sn", 0.3254, 0.6502, 0.697], ["Sn", 0.7121, 0.9687, 0.678], ["O", 0.6742, 0.1832, 0.4555], ["Sn", 0.6293, 0.1354, 0.5124], ["O", 0.9876, 0.7357, 0.9437], ["O", 0.8828, 0.8551, 0.8232], ["O", 0.8313, 0.1004, 0.772], ["O", 0.4375, 0.5051, 0.7033], ["O", 0.2586, 0.7296, 0.8223], ["Sn", 0.629, 0.626, 0.5623], ["O", 0.7374, 0.5351, 0.954], ["O", 0.2697, 0.9815, 0.7279], ["O", 0.5072, 0.7678, 0.5723], ["O", 0.9603, 0.8818, 0.5583], ["O", 0.5529, 0.4774, 0.5394], ["O", 0.1896, 0.5416, 0.706], ["O", 0.005, 0.4999, 0.6477], ["O", 0.0267, 0.9519, 0.8943], ["Sn", 0.4989, 0.3276, 0.8261], ["O", 0.4249, 0.1728, 0.6626], ["O", 0.3053, 0.4701, 0.7906], ["O", 0.1983, 0.5977, 0.9746], ["Sn", 0.1538, 0.2976, 0.5814], ["O", 0.8083, 0.2781, 0.7172], ["O", 0.377, 0.8643, 0.4505], ["Sn", 0.355, 0.752, 0.8741], ["O", 0.1359, 0.1275, 0.4524], ["O", 0.7464, 0.5837, 0.7851], ["O", 0.5826, 0.6937, 0.7202], ["O", 0.0442, 0.6686, 0.8667], ["O", 0.2146, 0.0282, 0.954], ["O", 0.1918, 0.9957, 0.8256], ["O", 0.7987, 0.8933, 0.9056], ["O", 0.377, 0.9371, 0.8782], ["O", 0.1796, 0.3639, 0.8519], ["Sn", 0.7557, 0.9698, 0.8141], ["O", 0.7585, 0.5911, 0.6893], ["O", 0.5144, 0.0266, 0.4849], ["Sn", 0.9922, 0.1094, 0.6418], ["O", 0.4188, 0.911, 0.7958], ["Sn", 0.3703, 0.9992, 0.6781], ["O", 0.0113, 0.0839, 0.704], ["O", 0.5539, 0.0551, 0.5644], ["O", 0.0542, 0.2709, 0.6382], ["O", 0.514, 0.272, 0.754], ["O", 0.8796, 0.6731, 0.6188], ["Sn", 0.1078, 0.314, 0.9062], ["Sn", 0.6418, 0.1882, 0.9241], ["O", 0.0061, 0.9336, 0.6406], ["O", 0.7779, 0.5169, 0.5542], ["O", 0.1968, 0.1545, 0.8865], ["O", 0.8067, 0.3695, 0.6171], ["Sn", 0.9221, 0.5057, 0.5912], ["O", 0.2192, 0.799, 0.9104], ["O", 0.7493, 0.3253, 0.8978], ["Sn", 0.2432, 0.8739, 0.7807], ["Sn", 0.1241, 0.638, 0.9213], ["Sn", 0.2165, 0.0179, 0.5955], ["O", 0.2974, 0.6255, 0.5676], ["O", 0.3916, 0.9813, 0.6147], ["O", 0.6078, 0.0492, 0.9641]]}, "structure_after_r2scan": {"lattice_angstrom": [[11.361, 0.0, 0.0], [0.0, 11.361, 0.0], [0.0, 0.0, 32.85]], "sites_fractional": [["Ge", 0.0201, 0.0254, 0.4338], ["Ge", 0.2427, 0.2212, 0.4335], ["Ge", 0.9788, 0.466, 0.4393], ["Ge", 0.2616, 0.7539, 0.437], ["Ge", 0.4708, 0.9717, 0.437], ["Ge", 0.7651, 0.2654, 0.4289], ["Ge", 0.5148, 0.5271, 0.4309], ["Ge", 0.7325, 0.7155, 0.4296], ["Ge", 0.1278, 0.3706, 0.3935], ["Ge", 0.375, 0.1128, 0.3887], ["Ge", 0.1226, 0.87, 0.3932], ["Ge", 0.3736, 0.6304, 0.388], ["Ge", 0.6228, 0.3782, 0.3891], ["Ge", 0.8809, 0.1276, 0.388], ["Ge", 0.6235, 0.8736, 0.3928], ["Ge", 0.8773, 0.6078, 0.3897], ["Ge", 0.0044, 0.2532, 0.3463], ["Ge", 0.2455, 0.9927, 0.3468], ["Ge", 0.9978, 0.7466, 0.3483], ["Ge", 0.2484, 0.4982, 0.3478], ["Ge", 0.4981, 0.2474, 0.3474], ["Ge", 0.7498, 0.999, 0.3479], ["Ge", 0.5014, 0.754, 0.3463], ["Ge", 0.7482, 0.4967, 0.345], ["Ge", 0.125, 0.125, 0.3026], ["Ge", 0.375, 0.375, 0.3026], ["Ge", 0.125, 0.625, 0.3026], ["Ge", 0.375, 0.875, 0.3026], ["Ge", 0.625, 0.125, 0.3026], ["Ge", 0.875, 0.375, 0.3026], ["Ge", 0.625, 0.625, 0.3026], ["Ge", 0.875, 0.875, 0.3026], ["Ge", 0.0, 0.0, 0.2594], ["Ge", 0.25, 0.25, 0.2594], ["Ge", 0.0, 0.5, 0.2594], ["Ge", 0.25, 0.75, 0.2594], ["Ge", 0.5, 0.0, 0.2594], ["Ge", 0.75, 0.25, 0.2594], ["Ge", 0.5, 0.5, 0.2594], ["Ge", 0.75, 0.75, 0.2594], ["Ge", 0.125, 0.375, 0.2161], ["Ge", 0.375, 0.125, 0.2161], ["Ge", 0.125, 0.875, 0.2161], ["Ge", 0.375, 0.625, 0.2161], ["Ge", 0.625, 0.375, 0.2161], ["Ge", 0.875, 0.125, 0.2161], ["Ge", 0.625, 0.875, 0.2161], ["Ge", 0.875, 0.625, 0.2161], ["Ge", 0.0, 0.25, 0.1729], ["Ge", 0.25, 0.0, 0.1729], ["Ge", 0.0, 0.75, 0.1729], ["Ge", 0.25, 0.5, 0.1729], ["Ge", 0.5, 0.25, 0.1729], ["Ge", 0.75, 0.0, 0.1729], ["Ge", 0.5, 0.75, 0.1729], ["Ge", 0.75, 0.5, 0.1729], ["Ge", 0.125, 0.125, 0.1297], ["Ge", 0.375, 0.375, 0.1297], ["Ge", 0.125, 0.625, 0.1297], ["Ge", 0.375, 0.875, 0.1297], ["Ge", 0.625, 0.125, 0.1297], ["Ge", 0.875, 0.375, 0.1297], ["Ge", 0.625, 0.625, 0.1297], ["Ge", 0.875, 0.875, 0.1297], ["Ge", 0.0032, 0.9958, 0.0851], ["Ge", 0.2465, 0.2491, 0.0855], ["Ge", 0.9963, 0.509, 0.0857], ["Ge", 0.2524, 0.7366, 0.0815], ["Ge", 0.4956, 0.0098, 0.0851], ["Ge", 0.7516, 0.2473, 0.0879], ["Ge", 0.5055, 0.5018, 0.0884], ["Ge", 0.7461, 0.7535, 0.086], ["Ge", 0.1127, 0.3717, 0.045], ["Ge", 0.3713, 0.1349, 0.0379], ["Ge", 0.124, 0.8674, 0.0392], ["Ge", 0.404, 0.6122, 0.0351], ["Ge", 0.6311, 0.3792, 0.0474], ["Ge", 0.8703, 0.1214, 0.0449], ["Ge", 0.6301, 0.8904, 0.0444], ["Ge", 0.8737, 0.6376, 0.0406], ["Ge", 0.9719, 0.2619, 0.0033], ["Ge", 0.273, 0.9727, 0.9987], ["Ge", 0.9583, 0.7929, 0.9938], ["Ge", 0.2219, 0.4486, 0.9883], ["Ge", 0.4744, 0.3086, 0.0041], ["Ge", 0.744, 0.0214, 0.9965], ["Ge", 0.5043, 0.7872, 0.9965], ["Ge", 0.7706, 0.4824, 0.0036], ["O", 0.0022, 0.4702, 0.9208], ["O", 0.2811, 0.1653, 0.5818], ["Sn", 0.6671, 0.3582, 0.5722], ["Sn", 0.4507, 0.151, 0.5997], ["Sn", 0.8819, 0.4959, 0.7875], ["O", 0.4857, 0.2444, 0.5422], ["O", 0.8362, 0.7556, 0.4665], ["Sn", 0.3469, 0.7343, 0.5951], ["O", 0.5884, 0.3761, 0.6816], ["Sn", 0.0111, 0.7674, 0.6011], ["Sn", 0.1979, 0.9703, 0.8975], ["O", 0.1192, 0.2226, 0.779], ["O", 0.6032, 0.5395, 0.6139], ["O", 0.9434, 0.9878, 0.4772], ["Sn", 0.6605, 0.1825, 0.7565], ["O", 0.7813, 0.661, 0.8868], ["O", 0.8943, 0.3131, 0.7901], ["O", 0.5265, 0.9104, 0.6933], ["O", 0.2607, 0.8212, 0.6785], ["Sn", 0.733, 0.6938, 0.7415], ["O", 0.065, 0.1075, 0.5853], ["Sn", 0.944, 0.2003, 0.744], ["Sn", 0.1618, 0.5679, 0.5234], ["O", 0.3439, 0.7336, 0.7502], ["O", 0.9547, 0.2146, 0.879], ["O", 0.376, 0.4569, 0.0061], ["Sn", 0.6475, 0.7809, 0.8979], ["O", 0.8006, 0.8222, 0.7006], ["O", 0.0242, 0.3537, 0.7216], ["O", 0.7322, 0.2362, 0.5378], ["O", 0.6857, 0.8799, 0.6245], ["O", 0.7869, 0.1069, 0.9459], ["O", 0.5043, 0.6892, 0.8816], ["O", 0.8678, 0.9154, 0.9839], ["O", 0.6046, 0.7889, 0.9559], ["O", 0.2325, 0.3964, 0.6231], ["O", 0.4063, 0.6635, 0.6471], ["O", 0.8524, 0.4481, 0.8485], ["O", 0.8628, 0.3656, 0.9868], ["O", 0.9089, 0.6259, 0.739], ["O", 0.6226, 0.6239, 0.4533], ["Sn", 0.4922, 0.84, 0.7502], ["O", 0.1936, 0.0319, 0.6629], ["Sn", 0.4271, 0.3183, 0.6999], ["O", 0.1916, 0.8314, 0.591], ["O", 0.6635, 0.2806, 0.809], ["O", 0.6179, 0.9039, 0.8544], ["Sn", 0.8238, 0.4896, 0.9071], ["O", 0.5917, 0.0492, 0.7925], ["O", 0.6368, 0.1134, 0.6987], ["Sn", 0.8894, 0.053, 0.9016], ["O", 0.3369, 0.2513, 0.4736], ["O", 0.791, 0.0888, 0.8517], ["Sn", 0.7136, 0.2575, 0.6623], ["O", 0.0354, 0.5118, 0.4856], ["O", 0.049, 0.73, 0.6643], ["O", 0.4138, 0.4894, 0.4691], ["O", 0.8652, 0.3643, 0.4531], ["Sn", 0.1801, 0.5392, 0.8353], ["O", 0.0463, 0.614, 0.5686], ["O", 0.663, 0.8371, 0.7708], ["O", 0.2251, 0.3622, 0.9449], ["O", 0.7274, 0.9788, 0.5258], ["O", 0.5902, 0.2489, 0.6149], ["Sn", 0.9198, 0.7826, 0.8767], ["O", 0.3805, 0.8699, 0.981], ["O", 0.0067, 0.3726, 0.5626], ["O", 0.2621, 0.5774, 0.8874], ["Sn", 0.2031, 0.177, 0.8295], ["O", 0.2535, 0.3128, 0.7105], ["O", 0.201, 0.6936, 0.4809], ["Sn", 0.0943, 0.8935, 0.6907], ["O", 0.7989, 0.1021, 0.6446], ["O", 0.0582, 0.5076, 0.7921], ["Sn", 0.481, 0.0217, 0.8431], ["Sn", 0.8571, 0.8699, 0.51], ["O", 0.5455, 0.1392, 0.8831], ["Sn", 0.6309, 0.8915, 0.5694], ["Sn", 0.5665, 0.5622, 0.6725], ["Sn", 0.125, 0.3963, 0.6703], ["O", 0.2335, 0.398, 0.5345], ["O", 0.1015, 0.87, 0.7495], ["O", 0.7232, 0.7564, 0.5439], ["Sn", 0.1645, 0.3935, 0.7575], ["O", 0.5162, 0.315, 0.9532], ["O", 0.3789, 0.1685, 0.8231], ["Sn", 0.9055, 0.6312, 0.6771], ["O", 0.0232, 0.2069, 0.9568], ["Sn", 0.8095, 0.27, 0.8448], ["Sn", 0.3979, 0.3724, 0.5132], ["Sn", 0.3035, 0.6505, 0.6986], ["Sn", 0.7021, 0.9545, 0.6773], ["O", 0.6642, 0.1832, 0.457], ["Sn", 0.6201, 0.1267, 0.5128], ["O", 0.9808, 0.7325, 0.943], ["O", 0.8698, 0.8394, 0.8218], ["O", 0.8139, 0.0832, 0.7685], ["O", 0.4153, 0.5017, 0.7005], ["O", 0.2393, 0.7219, 0.8237], ["Sn", 0.6286, 0.6157, 0.56], ["O", 0.7287, 0.5335, 0.9551], ["O", 0.3531, 0.9722, 0.7415], ["O", 0.5073, 0.7582, 0.5689], ["O", 0.9661, 0.8634, 0.5546], ["O", 0.5469, 0.4652, 0.54], ["O", 0.1718, 0.5361, 0.709], ["O", 0.985, 0.4923, 0.6503], ["O", 0.02, 0.9407, 0.8906], ["Sn", 0.4807, 0.3348, 0.8172], ["O", 0.4132, 0.166, 0.6639], ["O", 0.2874, 0.4565, 0.7941], ["O", 0.1872, 0.5967, 0.9768], ["Sn", 0.1466, 0.2921, 0.583], ["O", 0.7896, 0.2723, 0.7188], ["O", 0.3668, 0.8619, 0.4511], ["Sn", 0.3469, 0.748, 0.8724], ["O", 0.1306, 0.1243, 0.4516], ["O", 0.7277, 0.5717, 0.7857], ["O", 0.5624, 0.6873, 0.7208], ["O", 0.0364, 0.6514, 0.867], ["O", 0.1996, 0.0174, 0.9554], ["O", 0.1937, 0.992, 0.8277], ["O", 0.7997, 0.887, 0.9043], ["O", 0.3707, 0.9321, 0.8829], ["O", 0.1576, 0.3565, 0.8552], ["Sn", 0.744, 0.9563, 0.8107], ["O", 0.7382, 0.5794, 0.6894], ["O", 0.5084, 0.0163, 0.4856], ["Sn", 0.9733, 0.1056, 0.6408], ["O", 0.4192, 0.8758, 0.8075], ["Sn", 0.3652, 0.9889, 0.6807], ["O", 0.9912, 0.077, 0.7027], ["O", 0.548, 0.0432, 0.5657], ["O", 0.0498, 0.2615, 0.6402], ["O", 0.499, 0.2713, 0.7534], ["O", 0.8679, 0.6626, 0.6165], ["Sn", 0.0911, 0.3026, 0.9103], ["Sn", 0.6283, 0.196, 0.931], ["O", 0.0007, 0.9286, 0.6375], ["O", 0.7717, 0.5032, 0.5547], ["O", 0.1835, 0.1484, 0.8887], ["O", 0.7917, 0.3613, 0.6191], ["Sn", 0.9145, 0.4918, 0.592], ["O", 0.2108, 0.7914, 0.9102], ["O", 0.7334, 0.3211, 0.9002], ["Sn", 0.2456, 0.8689, 0.7837], ["Sn", 0.1184, 0.6325, 0.9228], ["Sn", 0.2041, 0.0075, 0.6008], ["O", 0.3031, 0.6146, 0.5561], ["O", 0.381, 0.9742, 0.6169], ["O", 0.6055, 0.0991, 0.9835]]}, "definitions": "The barrier for holes is the channel's valence edge less the insulator's, and that for electrons is the insulator's conduction edge less the channel's. By our own rule, the glass's valence edge passes over one filled level for every 20 anions, which in oxides usually puts it 0.2 to 0.7 eV under the highest, and with nitrogen can put it further. Its conduction edge passes over up to as many empty levels that are spread over fewer than ten atoms.", "notes_on_the_results": {"why_null": "Most of this design's stacks have no gap, so charge can cross their interfaces and pin the line-up. The mean barriers are left null, as are those of each stack with no gap."}, "run_times": ["r²SCAN and HSE06 on the channel's crystal in our DFT code (8 atoms): 44 s on 16 vCPUs (Intel Xeon).", "melt, quench and vibrations of the glass with PET-MAD, 6 runs (111 atoms): 838 to 2,584 s each on 4 vCPUs (AMD EPYC, Intel Xeon).", "r²SCAN relaxation of the glass in our DFT code, 6 runs (111 atoms): 96 to 337 s each on 16 vCPUs (AMD EPYC).", "levels of the glass in our DFT code, once with HSE06 and twice with dielectric-dependent PBE0, 6 runs (111 atoms): 281 to 1,157 s each on 16 vCPUs (AMD EPYC, Intel Xeon).", "melt and quench of the insulator on the channel with PET-MAD, 10 runs (239 atoms): 594 to 1,712 s each on 16 vCPUs (AMD EPYC, Intel Xeon).", "r²SCAN relaxation of the stack in our DFT code, 10 runs (239 atoms): 266 to 668 s each on 16 vCPUs (AMD EPYC, Intel Xeon)."]}